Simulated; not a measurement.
{"formula": "Sc3RhIn3Si2", "space_group": "P-62m", "property": "Bader charges", "method": {"name": "r²SCAN, with Bader's analysis of the density", "program": "our DFT code", "known_error": "In our tests on over 100 crystals, our DFT code's and VASP's mean charges of an element differed by 0.01 e in the median, and by about 0.3 e at most, in perchlorates, where our DFT code's match a calculation with all the electrons."}, "notes": ["A Bader charge is not an oxidation state: in a salt it's usually smaller, and in an alloy it also counts how the atoms share the space.", "Our own script averages the atoms' charges, and gives any maximum of the density on a bond between two like atoms of a non-metal or metalloid to those atoms.", "Electrons between the atoms, as in an electride, count as an atom's unless the density has a maximum there."], "structure": {"cell": {"a": 6.992, "c": 4.114}, "sites": [["Sc", "3f", 0.4074, 0, 0], ["Rh", "1a", 0, 0, 0], ["In", "3g", 0.7471, 0, 0.5], ["Si", "2d", "1/3", "2/3", 0.5]], "relaxed_in": "r²SCAN", "starting_structure": "a calculated one from the Alexandria database"}, "values": {"mean_charges_e": {"Sc": 1.52, "Rh": -1.45, "In": -0.03, "Si": -1.51}, "mean_basin_volumes_Å3": {"Sc": 12.2, "Rh": 22.5, "In": 20.9, "Si": 26.1}}, "ground_state": {"method": "r²SCAN", "program": "our DFT code", "energy_above_hull_meV_per_atom": 114, "magnetic_order": "none"}, "run_times": {"this_property": ["Our DFT code, r²SCAN single point with Bader charges (9 atoms, 588 k-points): 39 s on 4 vCPUs (Intel Xeon)."]}}